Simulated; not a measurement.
{"formula": "CsSeO3F", "space_group": "P2_1/c", "property": "electric field gradients and quadrupole couplings", "method": {"name": "r²SCAN", "program": "dft", "known_error": "In our tests on 74 crystals, 83 quadrupole couplings of various elements lay typically 10% from the measured ones, and within 25% four times in five, though small ones can be far off."}, "notes": ["The gradients are for atoms at rest. Vzz is the tensor's principal value of largest size. A coupling is the size of eQVzz/h, for the isotope's tabulated quadrupole moment Q (Stone, IAEA, INDC(NDS)-0833, 2021). A site's number counts its element's sites in the structure's order.", "The remaining notes are on the crystal's structure and ground state.", "The gap in r²SCAN is typically 20 to 30% too narrow, by our tests."], "values": {"sites": {"Cs": {"Vzz_1e21_V_per_m2": 2.21, "asymmetry": 0.51, "isotope": "133Cs", "quadrupole_coupling_size_MHz": 0.184, "highest_NQR_line_MHz": 0.038}, "Se": {"Vzz_1e21_V_per_m2": 20.4, "asymmetry": 0.01}, "O1": {"Vzz_1e21_V_per_m2": 18.1, "asymmetry": 0.2, "Vzz_axis": "towards a neighbouring Se", "isotope": "17O", "quadrupole_coupling_size_MHz": 11.2, "highest_NQR_line_MHz": 3.33}, "O2": {"Vzz_1e21_V_per_m2": 18.0, "asymmetry": 0.19, "Vzz_axis": "towards a neighbouring Se", "isotope": "17O", "quadrupole_coupling_size_MHz": 11.1, "highest_NQR_line_MHz": 3.32}, "O3": {"Vzz_1e21_V_per_m2": 18.1, "asymmetry": 0.19, "Vzz_axis": "towards a neighbouring Se", "isotope": "17O", "quadrupole_coupling_size_MHz": 11.2, "highest_NQR_line_MHz": 3.33}, "F": {"Vzz_1e21_V_per_m2": 21.2, "asymmetry": 0.01}}}, "structure": {"cell": {"a": 8.311, "b": 8.055, "c": 8.336, "beta": 120.49}, "sites": [["Cs", "4e", 0.2393, 0.0999, 0.4912], ["Se", "4e", 0.2347, 0.5798, 0.5035], ["O", "4e", 0.0784, 0.7047, 0.4936], ["O", "4e", 0.173, 0.0277, 0.818], ["O", "4e", 0.3583, 0.0198, 0.1962], ["F", "4e", 0.4006, 0.7199, 0.506]], "relaxed_in": "r²SCAN", "starting_structure": "a guess, made by putting other elements into another crystal's structure, and relaxing or resizing it with learned potentials"}, "ground_state": {"method": "r²SCAN", "program": "dft", "energy_above_hull_meV_per_atom": 0, "magnetic_order": "none"}, "notes_on_the_results": {"notes": ["By Löwdin's projections, O1's p orbital along the axis of Vzz holds 1.33 electrons, and the two across it 1.78 each on average; O2's p orbital along the axis of Vzz holds 1.33 electrons, and the two across it 1.77 each on average; O3's p orbital along the axis of Vzz holds 1.33 electrons, and the two across it 1.77 each on average. These counts move charge from anions to cations, so they compare only between sites with like neighbours, and to about 0.03 electron. In our tests such counts followed large changes of a gradient, but not always those of about 10%."]}, "run_times": {"this_property": ["r²SCAN single point with electric field gradients (24 atoms, 90 k-points): 16 s on 16 vCPUs (Intel Xeon).", "r²SCAN single point (24 atoms, 90 k-points): 9 s on 16 vCPUs (AMD EPYC).", "Together these used 6.7 vCPU-minutes."]}}